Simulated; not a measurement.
{"material": "amorphous SiO₂/largely crystalline HfO₂ with an oxide layer of 50% Ta and 50% W, at 3.6×10¹⁴ cations/cm²", "family": "thinner and thicker dipole layers between amorphous silica and largely crystalline hafnia", "design": {"dopant": "W", "codopant": "Ta", "share": 50, "cations": 4}, "added_cations_1e14_per_cm2": {"Ta": 1.81, "W": 1.81}, "method": "Learned potentials made this structure. NEP89 quenched the two films, and PET-MAD relaxed them, and then, with every mass set to 25 u, melted the middle of the stack at 5000 K, held it at 3200 K for 4.5 ps, cooled it to 1400 K in 9 ps and then to 100 K, and relaxed it. r²SCAN at 500 eV (PAW, Γ point, dipole correction) then relaxed it for up to 12 steps, towards 0.12 eV/Å. Atoms tagged 0 stayed where the potentials put them, and those tagged 2 moved as one body. The undoped stacks' and crystalline oxides' values were calculated beforehand in the DFT code, with the same PAW files. A threshold shift is the vacuum step of a blank, which is the same stack with a layer of HfO₂, less this stack's. The blank's layer has as many cations as this one. What HSE06 adds to the blank is taken from a blank with eight. No cell was tested for whether bonds still join the silica to the hafnia.", "check_against_measurements": "At this dose the method failed its check. With La, Al and Y, mean shifts from the blank were 0.165 V off, where predicting no shift gives 0.166, though the three came out in the measured order. From the stack with no layer, which wasn't the check's zero, they were 0.05 V off. The measured values were interpolated or scaled from other doses, and the other elements and quantities are unchecked at this one. Measured with Ta alone, in other stacks: about +0.1 V from a cap of unknown dose (Sato et al., VLSI Symposium 2008). No measured shift was compared for W.", "limits": "There is no silicon channel, gate metal or fixed charge, and the layer was put at the interface by hand. The potentials have no explicit long-range electrostatics. PET-MAD's energies favour large dipoles more than r²SCAN's do, so it probably exaggerates differences between layers. The slab's free faces can set its gap. The melt's height is fixed by an assumed volume for each oxide, which the added thickness mostly repeats.", "note": "This is one small glass. Its step scatters from glass to glass by 0.6 to 1.2 V, depending on the layer, so only the mean of many is a prediction. A state's shares are as the DFT code divides it among the atoms, and another division would give other shares.", "zero_of_the_shifts": "The blank only adds HfO₂ to HfO₂, which should shift nothing, yet its vacuum step lies 0.21 ± 0.05 V from that of the stack with no layer, for an unknown cause. So the zero of these shifts is unsure by about that much, and those from the blank were mostly more negative than the measured ones. This layer's mean shift is negative from the blank and positive from the stack with no layer, so the calculation doesn't show which way it moves a threshold.", "threshold_shift_of_all_cells_V": {"mean": -0.165, "standard_error": 0.078, "cells": 126, "mean_from_the_stack_with_no_layer": 0.047}, "r2SCAN": {"vacuum_step_hafnia_less_silica_eV": -1.372, "slab_gap_eV": 3.326, "highest_filled_state_shares": {"O": 0.95, "Si": 0.01, "Hf": 0.04, "Ta": 0.0, "W": 0.0}, "lowest_empty_state_shares": {"O": 0.36, "Si": 0.0, "Hf": 0.05, "Ta": 0.02, "W": 0.57}, "threshold_shift_V": -0.138, "largest_force_left_eV_per_angstrom": 0.088, "dopants": {"Ta": {"effective_coordination_number": 5.19, "oxygen_bond_angstrom": 1.952, "share_of_its_oxygens_on_Si": 0.27, "share_of_its_oxygens_on_Hf": 0.82}, "W": {"effective_coordination_number": 4.3, "oxygen_bond_angstrom": 1.844, "share_of_its_oxygens_on_Si": 0.18, "share_of_its_oxygens_on_Hf": 0.73}}, "Si_O_Si_bridges": 43, "oxygens_on_one_Si": 10, "O_O_bonds": 0}, "structure_from_the_learned_potentials": {"cell_angstrom": [10.5, 10.5, 29.0], "elements": "O O O O O O Si O Si Si Si O O O O O Si Si Si O O O O O O Si Si Si O O O Si O O O O Si O O O O Si O O O O Si Si O O Si Si O O Si O O O O O Si Si Si Si O O O Si O O O Si O O Hf O O Hf O Hf O O O Hf O Hf O O O O Hf O Hf Hf Hf Hf O O O O O O Hf O O O Hf O Hf O O O O Hf O O Hf Hf O O O Hf O O Hf O Hf O O O Hf Hf O O O Hf Hf O O O O Hf O O O O O O Ta O O O W O O W O O Ta", "tags": "101110011011010001010010011000100001011110010000100011110011111001010101211122122221221112212111211211222111121122221212211221122111221221112221111111111111111", "positions_angstrom": [[8.448, 2.619, 10.207], [5.072, 6.774, 6.767], [5.932, 5.728, 9.999], [9.637, 2.55, 12.771], [1.22, 8.387, 12.225], [7.881, 7.636, 6.43], [1.552, 8.604, 6.772], [3.847, 6.975, 10.72], [4.304, 5.572, 10.018], [4.148, 9.952, 6.605], [6.817, 0.737, 11.873], [2.175, 5.952, 12.516], [2.979, 3.093, 6.674], [0.801, 6.613, 17.721], [3.766, 5.393, 8.496], [9.77, 1.144, 8.861], [4.413, 2.364, 6.906], [4.723, 7.698, 11.897], [8.202, 1.289, 9.265], [3.74, 4.4, 10.966], [1.189, 4.68, 8.256], [5.832, 3.13, 6.598], [2.315, 0.408, 12.6], [2.469, 7.542, 7.637], [9.342, 5.638, 5.708], [1.068, 6.846, 11.766], [3.855, 10.498, 12.054], [9.357, 4.074, 6.155], [6.7, 7.83, 8.621], [0.802, 9.751, 7.636], [1.112, 6.654, 10.138], [0.252, 5.694, 9.117], [4.373, 0.968, 6.057], [9.897, 6.681, 8.116], [2.63, 5.498, 6.174], [8.208, 6.905, 10.616], [3.447, 0.871, 9.059], [7.002, 2.305, 12.209], [0.686, 10.127, 10.418], [8.127, 4.599, 12.033], [10.108, 6.361, 12.287], [7.42, 2.819, 6.877], [1.883, 1.278, 8.875], [4.019, 4.53, 13.618], [0.444, 3.66, 6.067], [4.423, 2.023, 8.494], [1.805, 4.212, 6.799], [0.62, 0.262, 8.875], [6.052, 8.204, 11.118], [3.784, 10.035, 8.197], [9.432, 7.019, 6.576], [6.34, 7.835, 7.044], [3.838, 8.935, 12.394], [9.784, 4.893, 10.106], [6.73, 7.16, 10.072], [1.896, 3.317, 12.482], [8.34, 2.939, 5.469], [7.462, 1.465, 7.811], [5.193, 6.792, 13.136], [3.766, 0.479, 10.547], [3.47, 2.979, 16.177], [9.023, 5.699, 11.3], [2.951, 4.516, 12.407], [3.541, 6.37, 7.222], [8.438, 3.956, 7.553], [7.242, 0.391, 10.281], [2.795, 9.296, 5.899], [8.402, 3.012, 11.792], [5.598, 9.187, 6.479], [10.497, 0.138, 13.092], [0.24, 7.899, 6.033], [0.97, 9.947, 12.011], [7.667, 3.044, 21.513], [9.731, 4.417, 16.022], [4.596, 8.144, 17.665], [6.005, 9.692, 18.131], [7.666, 10.046, 21.513], [3.828, 1.291, 22.01], [8.433, 2.193, 17.583], [1.163, 6.54, 23.105], [7.711, 1.293, 23.47], [10.195, 6.542, 21.711], [10.194, 3.042, 21.713], [7.372, 3.104, 19.306], [2.458, 4.79, 23.481], [1.163, 3.04, 23.105], [3.518, 8.309, 19.809], [7.652, 1.898, 14.922], [8.932, 1.246, 19.839], [7.71, 4.792, 23.468], [6.418, 3.039, 23.1], [0.825, 10.308, 17.747], [9.08, 4.791, 21.997], [1.974, 3.121, 19.445], [2.117, 6.618, 19.391], [7.555, 10.073, 19.396], [0.017, 1.29, 23.526], [1.018, 4.893, 19.516], [6.262, 4.763, 19.837], [5.271, 1.289, 23.531], [0.192, 8.457, 16.016], [5.9, 6.794, 18.409], [1.164, 10.039, 23.106], [0.016, 4.792, 23.527], [2.417, 6.544, 21.524], [3.525, 4.745, 19.889], [10.028, 5.015, 17.925], [8.939, 4.784, 19.845], [4.809, 4.87, 18.354], [10.193, 10.04, 21.714], [0.337, 3.01, 18.052], [3.43, 6.466, 17.925], [4.941, 10.04, 21.718], [6.417, 6.539, 23.099], [2.458, 1.294, 23.482], [5.27, 8.289, 23.531], [4.903, 1.059, 18.149], [9.081, 1.291, 21.998], [8.421, 9.793, 15.384], [2.416, 3.045, 21.522], [7.668, 6.544, 21.512], [7.593, 6.364, 19.384], [4.423, 1.682, 16.286], [2.458, 8.293, 23.479], [3.83, 8.29, 22.008], [8.242, 8.256, 19.969], [7.985, 3.644, 16.02], [5.27, 4.79, 23.53], [7.71, 8.292, 23.467], [5.734, 3.054, 18.045], [2.247, 10.066, 19.339], [0.996, 2.04, 13.691], [0.016, 8.289, 23.528], [4.941, 3.04, 21.718], [4.867, 7.244, 15.851], [6.418, 10.039, 23.1], [9.081, 8.29, 21.997], [0.936, 8.402, 19.33], [3.576, 1.271, 19.726], [8.948, 7.054, 17.873], [4.942, 6.539, 21.716], [3.828, 4.79, 22.009], [2.416, 10.046, 21.523], [3.05, 3.249, 17.778], [3.51, 9.926, 17.764], [6.755, 4.969, 15.018], [1.0, 1.285, 19.689], [2.261, 2.703, 15.148], [10.087, 1.243, 18.248], [7.822, 4.702, 17.757], [9.017, 9.873, 18.01], [6.399, 1.271, 19.596], [8.784, 0.6, 14.374], [7.879, 10.459, 12.811], [10.252, 1.415, 15.241], [10.313, 8.372, 17.657], [4.316, 4.451, 16.13], [5.316, 0.496, 12.474], [5.092, 5.708, 14.732]]}, "structure_after_r2SCAN": {"cell_angstrom": [10.5, 10.5, 29.0], "elements": "O O O O O O Si O Si Si Si O O O O O Si Si Si O O O O O O Si Si Si O O O Si O O O O Si O O O O Si O O O O Si Si O O Si Si O O Si O O O O O Si Si Si Si O O O Si O O O Si O O Hf O O Hf O Hf O O O Hf O Hf O O O O Hf O Hf Hf Hf Hf O O O O O O Hf O O O Hf O Hf O O O O Hf O O Hf Hf O O O Hf O O Hf O Hf O O O Hf Hf O O O Hf Hf O O O O Hf O O O O O O Ta O O O W O O W O O Ta", "tags": "101110011011010001010010011000100001011110010000100011110011111001010101211122122221221112212111211211222111121122221212211221122111221221112221111111111111111", "positions_angstrom": [[8.418, 2.601, 10.215], [5.072, 6.774, 6.767], [5.896, 5.667, 9.986], [9.522, 2.472, 12.792], [1.262, 8.238, 12.219], [7.881, 7.636, 6.43], [1.552, 8.604, 6.772], [3.785, 6.864, 10.755], [4.268, 5.495, 10.017], [4.148, 9.952, 6.605], [6.759, 0.642, 11.8], [2.07, 5.692, 12.471], [2.979, 3.093, 6.674], [0.521, 5.858, 17.528], [3.766, 5.393, 8.496], [9.77, 1.144, 8.861], [4.413, 2.364, 6.906], [4.7, 7.539, 11.925], [8.202, 1.289, 9.265], [3.646, 4.255, 10.836], [1.189, 4.68, 8.256], [5.832, 3.13, 6.598], [2.266, 0.226, 12.555], [2.469, 7.542, 7.637], [9.342, 5.638, 5.708], [1.036, 6.704, 11.77], [3.83, 10.365, 12.035], [9.357, 4.074, 6.155], [6.7, 7.83, 8.621], [0.802, 9.751, 7.636], [1.11, 6.618, 10.141], [0.252, 5.694, 9.117], [4.373, 0.968, 6.057], [9.897, 6.681, 8.116], [2.63, 5.498, 6.174], [8.178, 6.84, 10.576], [3.447, 0.871, 9.059], [6.958, 2.194, 12.21], [0.718, 9.989, 10.334], [8.069, 4.542, 11.997], [10.05, 6.298, 12.274], [7.42, 2.819, 6.877], [1.883, 1.278, 8.875], [3.884, 4.133, 13.431], [0.444, 3.66, 6.067], [4.423, 2.023, 8.494], [1.805, 4.212, 6.799], [0.62, 0.262, 8.875], [6.009, 8.087, 11.139], [3.784, 10.035, 8.197], [9.432, 7.019, 6.576], [6.34, 7.835, 7.044], [3.873, 8.812, 12.441], [9.781, 4.861, 10.084], [6.696, 7.099, 10.051], [1.741, 3.048, 12.278], [8.34, 2.939, 5.469], [7.462, 1.465, 7.811], [5.12, 6.487, 13.062], [3.731, 0.389, 10.535], [3.347, 2.442, 15.979], [8.98, 5.635, 11.27], [2.798, 4.247, 12.242], [3.541, 6.37, 7.222], [8.438, 3.956, 7.553], [7.183, 0.383, 10.2], [2.795, 9.296, 5.899], [8.326, 2.953, 11.799], [5.598, 9.187, 6.479], [10.386, -0.042, 12.866], [0.24, 7.899, 6.033], [0.981, 9.774, 11.915], [7.355, 2.312, 21.268], [9.486, 3.75, 15.808], [4.303, 7.464, 17.515], [5.735, 8.975, 17.916], [7.355, 9.313, 21.269], [3.517, 0.558, 21.766], [8.207, 1.574, 17.39], [0.851, 5.807, 22.861], [7.399, 0.56, 23.226], [9.883, 5.809, 21.467], [9.882, 2.309, 21.469], [7.096, 2.38, 19.079], [2.146, 4.058, 23.237], [0.852, 2.307, 22.861], [3.23, 7.599, 19.559], [7.46, 1.26, 14.807], [8.669, 0.504, 19.59], [7.398, 4.059, 23.224], [6.106, 2.306, 22.856], [0.551, 9.599, 17.506], [8.769, 4.058, 21.753], [1.739, 2.41, 19.192], [1.844, 5.866, 19.153], [7.3, 9.341, 19.149], [-0.295, 0.557, 23.282], [0.738, 4.146, 19.318], [6.004, 4.052, 19.624], [4.959, 0.556, 23.287], [0.001, 7.696, 15.838], [5.624, 6.11, 18.233], [0.852, 9.306, 22.862], [-0.295, 4.059, 23.283], [2.105, 5.811, 21.28], [3.241, 4.045, 19.669], [9.775, 4.276, 17.726], [8.659, 4.043, 19.601], [4.568, 4.188, 18.155], [9.881, 9.307, 21.47], [0.154, 2.29, 17.78], [3.162, 5.746, 17.699], [4.63, 9.307, 21.474], [6.106, 5.806, 22.855], [2.146, 0.561, 23.238], [4.958, 7.556, 23.286], [4.647, 0.354, 17.907], [8.769, 0.558, 21.754], [8.386, 9.154, 15.057], [2.104, 2.312, 21.278], [7.356, 5.811, 21.268], [7.324, 5.646, 19.139], [4.158, 1.048, 16.047], [2.146, 7.56, 23.235], [3.518, 7.557, 21.764], [8.044, 7.53, 19.713], [7.716, 3.065, 15.785], [4.959, 4.057, 23.286], [7.398, 7.559, 23.223], [5.459, 2.338, 17.858], [1.955, 9.372, 19.085], [0.822, 1.82, 13.553], [-0.296, 7.556, 23.283], [4.63, 2.307, 21.474], [4.628, 6.666, 15.7], [6.106, 9.306, 22.856], [8.769, 7.557, 21.753], [0.666, 7.686, 19.071], [3.296, 0.582, 19.465], [8.665, 6.329, 17.598], [4.63, 5.806, 21.472], [3.517, 4.057, 21.765], [2.104, 9.313, 21.279], [2.856, 2.687, 17.548], [3.238, 9.256, 17.532], [6.657, 4.475, 14.748], [0.729, 0.581, 19.449], [2.116, 2.373, 14.955], [9.835, 0.556, 18.002], [7.511, 4.039, 17.526], [8.734, 9.169, 17.732], [6.143, 0.534, 19.344], [8.707, 0.09, 14.224], [7.813, 10.214, 12.589], [10.124, 0.905, 15.13], [10.023, 7.644, 17.452], [4.282, 3.847, 15.936], [5.276, 0.416, 12.438], [4.99, 5.226, 14.538]]}, "run_times": ["melt and quench of 2 cells with the learned potential PET-MAD, 64 runs (159 atoms): 2,509 to 5,052 s each on 4 vCPUs (AMD EPYC, Intel Xeon).", "r²SCAN relaxation, 128 runs (159 atoms): 104 to 680 s each on 16 vCPUs (AMD EPYC, Intel Xeon).", "HSE06 single point, 4 runs (159 atoms): 399 to 726 s each on 16 vCPUs (AMD EPYC)."]}